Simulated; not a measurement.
{"formula": "NbFeRuGa", "space_group": "F-43m", "property": "orbital make-up of the electronic states", "method": {"name": "r²SCAN, with Löwdin's projections of the states", "program": "our DFT code", "known_error": "In our tests on 61 crystals, our DFT code and VASP agreed within 0.05 eV on a centre and 1 point on a share nine times in ten, but another choice of orbitals often changes a share by 10 to 60% of itself, and typically moves a centre by 0.1 eV, or by 0.3 for an early metal's d and 0.7 for a metal's p."}, "notes": ["Our DFT code projects the states on free atoms' orbitals, made orthogonal by Löwdin's method, and our own script averages over energy, so counts and shares are approximate.", "A shell's centre is the mean energy of the middle 80% of its filled states, over all its element's atoms, and its marks are the means around their 10% and 90% points. Its count includes its share of the bonds, so a formally empty shell has one too.", "Energies are from the valence-band top, and states are counted down to −12 eV, or −17 for Nb 4d, Ga 4s and Ga 4p. A shell may have gaps between its marks, so its centre is a mean and needn't be a level. Weight in a distant band can pull a mark far out, and the centre too.", "The shares of the highest filled and the lowest empty state are means over any states that are degenerate with them. Those within 0.3 eV can differ, since a flatter band nearby can outweigh that state.", "The rest of the states lies in shells that aren't named, such as most elements' outer s, or in no orbital, as between the atoms. Most metals' empty p shells aren't projected on, so their neighbours' counts and shares take in part of that weight.", "The remaining notes are on the crystal's structure and ground state.", "r²SCAN puts the magnetic metals Cr, Fe and Co too low in energy beside many of their compounds, so one that has been made can seem unstable, most of all where that element is among its competing phases.", "r²SCAN can choose the wrong magnetic order, or give one to a crystal that really has none."], "caution": "The crystal's structure or ground state is in some doubt; see the notes after the results.", "values": {"filled_shells": {"Nb 4d": {"electrons_per_atom": 4.1, "centre_eV": -3.46, "lower_mark_eV": -6.1, "upper_mark_eV": -1.8}, "Fe 3d": {"electrons_per_atom": 6.9, "centre_eV": -1.91, "lower_mark_eV": -3.8, "upper_mark_eV": -0.9}, "Ru 4d": {"electrons_per_atom": 7.4, "centre_eV": -3.14, "lower_mark_eV": -5.2, "upper_mark_eV": -1.3}, "Ga 4s": {"electrons_per_atom": 1.1, "centre_eV": -7.91, "lower_mark_eV": -9.1, "upper_mark_eV": -2.9}, "Ga 4p": {"electrons_per_atom": 2.4, "centre_eV": -3.96, "lower_mark_eV": -5.9, "upper_mark_eV": -1.6}}, "shares_within_0.3_eV_of_the_valence_band_top_percent": {"Fe 3d": 48, "Ru 4d": 25, "Nb 4d": 21, "Ga 4p": 2, "the rest": 5}, "shares_within_0.3_eV_of_the_conduction_band_bottom_percent": {"Fe 3d": 45, "Ru 4d": 23, "Nb 4d": 23, "Ga 4p": 6, "the rest": 2}, "shares_of_the_highest_filled_state_percent": {"Fe 3d": 43, "Nb 4d": 28, "Ru 4d": 23, "the rest": 6}, "shares_of_the_lowest_empty_state_percent": {"Nb 4d": 98, "the rest": 2}}, "structure": {"cell": {"a": 6.042}, "sites": [["Nb", "4a", 0, 0, 0], ["Fe", "4c", 0.25, 0.25, 0.25], ["Ru", "4d", 0.75, 0.75, 0.75], ["Ga", "4b", 0.5, 0.5, 0.5]], "relaxed_in": "r²SCAN", "starting_structure": "a calculated one from the Open Quantum Materials Database"}, "ground_state": {"method": "r²SCAN", "program": "our DFT code", "energy_above_hull_meV_per_atom": 98, "magnetic_order": "antiferromagnetic"}, "notes_on_the_results": {"notes": ["The remaining notes are on the crystal's structure and ground state.", "Calculated moments can open a gap as narrow as this crystal's in one that is really a metal, as r²SCAN's do in TaSe₂, though a real gap may also be wider."]}, "run_times": {"this_property": ["Our DFT code, r²SCAN single point with density of states, 2 runs (8 atoms, 8×8×8 k-mesh, 15×15×15 k-mesh for the density of states, spin-polarised): 46 to 56 s each on 16 vCPUs."]}}